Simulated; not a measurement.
{"formula": "ScZr2Al", "space_group": "I4/mmm", "property": "optical response and colour of a metal", "method": {"name": "r²SCAN", "program": "dft", "known_error": "In our tests on 21 metals, its reflectance near 633 nm missed the measured one by 4 percentage points in the median, but by 19 to 28 in copper, TiN and AuAl₂, and in an earlier test by 38 in VN."}, "notes": ["The spectrum is that of independent particles, without local fields or spin–orbit coupling. The free electrons' damping isn't calculated, but taken as 0.1 eV. The transitions between bands are smeared by 0.1 eV, and their lifetimes, which would smooth peaks and dips, are left out.", "A reflectance is a flat surface's at normal incidence, and the colour is that of its mirror reflection in daylight. They and ε are means over polarisations. The film is free-standing and has that mean ε, and the sunlight is AM1.5G. The sphere is far smaller than the wavelength, and a value for a range is a mean over photon energy.", "These are the figures of the magnetic order that is given, and can change much with that order. The plasma energy and colour can be far off if the moments are false.", "The lowest plasmon is taken as the first energy at which ε₁ rises through zero with an ε₂ under 2, or under 5 if that zero is sharp. The strongest peak of energy loss can lie far higher. Over 8 eV ε₁ often grazes zero, so the plasmon can be many eV wide, and another zero could have counted. Its energy hasn't been tested against measurement."], "caution": "The crystal's structure or ground state is in some doubt; see the notes after the results.", "structure": {"cell": {"a": 4.324, "c": 9.055}, "sites": [["Sc", "2a", 0, 0, 0], ["Zr", "4d", 0, 0.5, 0.25], ["Al", "2b", 0, 0, 0.5]], "relaxed_in": "r²SCAN", "starting_structure": "a calculated one from the Alexandria database"}, "values": {"unscreened_plasma_energy_of_free_electrons_eV": 3.68, "least_unscreened_plasma_energy_over_polarisations_eV": 2.98, "polarisation_of_plasmon_and_onset": "across c", "lowest_plasmon_eV": 15.57, "interband_onset_eV": null, "reflectance_percent": {"450 nm": 58, "550 nm": 58, "633 nm": 61, "650 nm": 60}, "permittivity_at_633_nm": {"ε1": -3.3, "ε2": 26}, "interband_ε2": {"0.5 eV": 48, "0.75 eV": 40, "1 eV": 38, "1.25 eV": 37, "1.5 eV": 28, "2 eV": 25, "3 eV": 14, "5 eV": 6.4}, "plasmonic_quality_−ε1/ε2_at_633_nm": 0.13, "colour_CIELAB": {"L*": 81, "a*": 3, "b*": 1, "C*": 3}, "sunlight_absorbed_by_an_opaque_piece_percent": 39, "daylight_through_a_10_nm_film_percent": 20, "width_of_hyperbolic_range_eV": 0.0, "absorption_of_a_small_sphere_in_water_um2_per_um3": {"400 to 700 nm": 14, "700 to 1350 nm": 4.4}, "mean_interband_ε2_from_800_to_2500_nm": 37}, "ground_state": {"method": "r²SCAN", "program": "dft", "energy_above_hull_meV_per_atom": 44, "magnetic_order": "antiferromagnetic"}, "notes_on_the_results": {"notes": ["The free electrons' plasma energy is 3.68 eV (4.0 across c and 3.0 along c). The plasmon is given for light polarised across c, where the crystal conducts best. That polarisation's ε₁ first rises through zero at 6.07 eV, but with an ε₂ of 5.8 that is too damped to count as a plasmon. The lowest zero that is sharp, or has little loss, is the plasmon at 15.57 eV.", "Up to 8 eV, the mean ε₂ of the transitions between bands has a local peak of 8.0 at 6.6 eV. For light polarised across c, the ε₂ of the transitions between bands is already over 1 at 0.3 eV, the lowest energy that is looked at, so no onset is given. A clear window, in which it stays under 1 just above the plasmon, is looked for only where the plasmon lies under 5 eV.", "At 633 nm, by axis, ε is −7.3 + 26i across c and 4.8 + 26i along c. Depending on the polarisation, it reflects 63% across c and 55% along c, a contrast of 8 points.", "The absorption of a small sphere of it in water has no strong, clear peak between 0.5 and 5 eV, but rises to 80 μm² per μm³ by 5 eV. The sphere's plasmon needs ε₁ near −3.5 and a small ε₂.", "From 0.56 eV to 2.28 eV, ε₁ is negative for one polarisation and positive for another. But to count as hyperbolic it has to be larger in size than ε₂ in both, and no such range is 0.05 eV wide. Within that stretch it comes nearest at 0.64 eV, where ε is −17 + 53i across c and 10 + 29i along c.", "The remaining notes are on the crystal's structure and ground state.", "Another structure of this formula, one from Alexandria in space group P4/mmm, lies 12 meV per atom below the crystal.", "DFT often gives a metal weak moments that the real one lacks, so this one's may not be real."]}, "run_times": {"this_property": ["r²SCAN single point with independent-particle optics (8 atoms, 1,600 k-points, 119 bands, k·p interpolation between the k-points, spin-polarised): 97 s on 16 vCPUs (Intel Xeon)."]}}